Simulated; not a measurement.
{"series": "the reactions of one N vacancy (at N133, a vacancy of N) in a stack of Al₀.₂₅Ga₀.₇₅N on GaN(0001), by the reagent", "what_changes": "the reagent", "about": "These values are gathered from the members' own records, and the series may have further members that aren't given here. A pair of members is compared in the methods that have both. The methods disagree on it if two put it in opposite orders, each by more than any stated margin, and it's otherwise too close to tell if one is within that margin. Signs are counted likewise. A percentage is null where the mean size is within the margin. Agreement between methods doesn't show that they're right.", "quantities": [{"quantity": "the barrier from the start, in eV", "methods_and_checks": ["Plane-wave PAW DFT, with waves that fade out about a cutoff of 510 eV and end at 561, the one k-point (¼, ¼, ¼) and 0.01 eV of Gaussian smearing. A learned potential proposed each route, and r²SCAN and HSE06 each relaxed its ends and its elastic band, unless a member's note says otherwise. The other hybrids are single points on HSE06's path, and the other functionals on r²SCAN's. Each member has its own lowest route, so the partner atoms can differ, as well as what the series changes. A route has a start and an end. Each is this route's own local minimum, with the reactants or the products side by side, and their lowest form can lie well under it. Against 10 measured activation energies of H₂'s reaction with dangling bonds and of the H's loss, with zero-point terms, HSE06 was 0.35 eV off on average (16% of their size). That missed our marks, but beat predicting no change between like cases. The others' mean misses were: HISS 0.36 eV (17%), r²SCAN 0.39 eV (18%). At the Si and Ge of a channel, its barriers counted from H₂ in the gas were on average 0.33 eV too low (21%), and its energies to free an H atom 0.48 eV too high (18%). Some of the measured barriers count from H₂ dissolved in the oxide, which could move that first error by 0.1 eV (6%) either way. Those are all in Si, SiGe, SiC or SiO₂, and no other material's, passivant's or step's energy was checked."], "members": [{"member": "H that leaves", "note": "The step is H in the N vacancy → the vacancy + H on a nearby anion, in a cell of charge +2. In HSE06 the program warned that an end may lie above its minimum, which would make the barrier from it too low.", "HSE06": 2.34, "HISS": 2.61, "r²SCAN": 2.28}, {"member": "H₂", "note": "The step is the N vacancy + H₂ → 2 H on its cations, in a cell of charge +1.", "HSE06": 0.17, "HISS": 0.17, "r²SCAN": 0.12}], "agreement": {"margin": 0.05, "all methods": {"on_each_member's_sign": {"agree": 2, "disagree": 0}, "on_each_pair's_order": {"agree": 1, "disagree": 0}}, "HISS against HSE06": {"on_each_member's_sign": {"agree": 2, "disagree": 0}, "on_each_pair's_order": {"agree": 1, "disagree": 0}, "mean_difference": 0.135, "mean_absolute_difference_as_percent_of_the_mean_size": 10.8, "mean_absolute_difference_in_changes_between_members_as_percent_of_their_mean_size": 12.4}, "r²SCAN against HSE06": {"on_each_member's_sign": {"agree": 2, "disagree": 0}, "on_each_pair's_order": {"agree": 1, "disagree": 0}, "mean_difference": -0.055, "mean_absolute_difference_as_percent_of_the_mean_size": 4.4, "mean_absolute_difference_in_changes_between_members_as_percent_of_their_mean_size": 0.5}}}, {"quantity": "the reverse barrier, in eV", "methods_and_checks": ["Plane-wave PAW DFT, with waves that fade out about a cutoff of 510 eV and end at 561, the one k-point (¼, ¼, ¼) and 0.01 eV of Gaussian smearing. A learned potential proposed each route, and r²SCAN and HSE06 each relaxed its ends and its elastic band, unless a member's note says otherwise. The other hybrids are single points on HSE06's path, and the other functionals on r²SCAN's. Each member has its own lowest route, so the partner atoms can differ, as well as what the series changes. A route has a start and an end. Each is this route's own local minimum, with the reactants or the products side by side, and their lowest form can lie well under it. Against 10 measured activation energies of H₂'s reaction with dangling bonds and of the H's loss, with zero-point terms, HSE06 was 0.35 eV off on average (16% of their size). That missed our marks, but beat predicting no change between like cases. The others' mean misses were: HISS 0.36 eV (17%), r²SCAN 0.39 eV (18%). At the Si and Ge of a channel, its barriers counted from H₂ in the gas were on average 0.33 eV too low (21%), and its energies to free an H atom 0.48 eV too high (18%). Some of the measured barriers count from H₂ dissolved in the oxide, which could move that first error by 0.1 eV (6%) either way. Those are all in Si, SiGe, SiC or SiO₂, and no other material's, passivant's or step's energy was checked."], "members": [{"member": "H that leaves", "note": "The step is H in the N vacancy → the vacancy + H on a nearby anion, in a cell of charge +2. In HSE06 the program warned that an end may lie above its minimum, which would make the barrier from it too low.", "HSE06": 0.99, "HISS": 1.08, "r²SCAN": 0.88}, {"member": "H₂", "note": "The step is the N vacancy + H₂ → 2 H on its cations, in a cell of charge +1.", "HSE06": 1.97, "HISS": 2.2, "r²SCAN": 1.97}], "agreement": {"margin": 0.05, "all methods": {"on_each_member's_sign": {"agree": 2, "disagree": 0}, "on_each_pair's_order": {"agree": 1, "disagree": 0}}, "HISS against HSE06": {"on_each_member's_sign": {"agree": 2, "disagree": 0}, "on_each_pair's_order": {"agree": 1, "disagree": 0}, "mean_difference": 0.16, "mean_absolute_difference_as_percent_of_the_mean_size": 10.8, "mean_absolute_difference_in_changes_between_members_as_percent_of_their_mean_size": 14.3}, "r²SCAN against HSE06": {"on_each_member's_sign": {"agree": 2, "disagree": 0}, "on_each_pair's_order": {"agree": 1, "disagree": 0}, "mean_difference": -0.055, "mean_absolute_difference_as_percent_of_the_mean_size": 3.7, "mean_absolute_difference_in_changes_between_members_as_percent_of_their_mean_size": 11.2}}}, {"quantity": "the reaction energy, in eV", "methods_and_checks": ["Plane-wave PAW DFT, with waves that fade out about a cutoff of 510 eV and end at 561, the one k-point (¼, ¼, ¼) and 0.01 eV of Gaussian smearing. A learned potential proposed each route, and r²SCAN and HSE06 each relaxed its ends and its elastic band, unless a member's note says otherwise. The other hybrids are single points on HSE06's path, and the other functionals on r²SCAN's. Each member has its own lowest route, so the partner atoms can differ, as well as what the series changes. A route has a start and an end. Each is this route's own local minimum, with the reactants or the products side by side, and their lowest form can lie well under it. Against 10 measured activation energies of H₂'s reaction with dangling bonds and of the H's loss, with zero-point terms, HSE06 was 0.35 eV off on average (16% of their size). That missed our marks, but beat predicting no change between like cases. The others' mean misses were: HISS 0.36 eV (17%), r²SCAN 0.39 eV (18%). At the Si and Ge of a channel, its barriers counted from H₂ in the gas were on average 0.33 eV too low (21%), and its energies to free an H atom 0.48 eV too high (18%). Some of the measured barriers count from H₂ dissolved in the oxide, which could move that first error by 0.1 eV (6%) either way. Those are all in Si, SiGe, SiC or SiO₂, and no other material's, passivant's or step's energy was checked."], "members": [{"member": "H that leaves", "note": "The step is H in the N vacancy → the vacancy + H on a nearby anion, in a cell of charge +2. In HSE06 the program warned that an end may lie above its minimum, which would make the barrier from it too low.", "HSE06": 1.35, "HISS": 1.54, "r²SCAN": 1.4}, {"member": "H₂", "note": "The step is the N vacancy + H₂ → 2 H on its cations, in a cell of charge +1.", "HSE06": -1.8, "HISS": -2.02, "r²SCAN": -1.85}], "agreement": {"margin": 0.05, "all methods": {"on_each_member's_sign": {"agree": 2, "disagree": 0}, "on_each_pair's_order": {"agree": 1, "disagree": 0}}, "HISS against HSE06": {"on_each_member's_sign": {"agree": 2, "disagree": 0}, "on_each_pair's_order": {"agree": 1, "disagree": 0}, "mean_difference": -0.015, "mean_absolute_difference_as_percent_of_the_mean_size": 13.0, "mean_absolute_difference_in_changes_between_members_as_percent_of_their_mean_size": 13.0}, "r²SCAN against HSE06": {"on_each_member's_sign": {"agree": 2, "disagree": 0}, "on_each_pair's_order": {"agree": 1, "disagree": 0}, "mean_difference": 0.0, "mean_absolute_difference_as_percent_of_the_mean_size": 3.2, "mean_absolute_difference_in_changes_between_members_as_percent_of_their_mean_size": 3.2}}}]}